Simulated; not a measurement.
{"formula": "Au3Sn5Sb", "space_group": "P2/m", "property": "Bader charges", "method": {"name": "r²SCAN, with Bader's analysis of the density", "program": "our DFT code", "known_error": "In our tests on over 100 crystals, our DFT code's and VASP's mean charges of an element differed by 0.01 e in the median, and by about 0.3 e at most, in perchlorates, where our DFT code's match a calculation with all the electrons."}, "notes": ["Sites are numbered by element in the order of the structure's list, and are given only where an element's atoms differ by 0.05 e or more.", "A Bader charge is not an oxidation state: in a salt it's usually smaller, and in an alloy it also counts how the atoms share the space.", "Our own script averages the atoms' charges, and gives any maximum of the density on a bond between two like atoms of a non-metal or metalloid to those atoms.", "Electrons between the atoms, as in an electride, count as an atom's unless the density has a maximum there.", "The values leave out spin–orbit coupling.", "The remaining notes are on the crystal's structure and ground state.", "r²SCAN puts grey tin, the reference for Sn, about 0.1 eV per atom too far below white tin, the metal (against the real difference in Mehl et al., arXiv:2010.07168). So a metal's formation energy can be about 0.1 eV too high for each Sn atom, as our fit to measured intermetallics also finds, with a wide scatter. That changes its energy above the hull only where elemental Sn is a competing phase."], "structure": {"cell": {"a": 6.88, "b": 4.119, "c": 16.225, "beta": 90.61}, "sites": [["Au", "1a", 0, 0, 0], ["Au", "1h", 0.5, 0.5, 0.5], ["Au", "2m", -0.0009, 0, 0.6672], ["Au", "2n", 0.4997, 0.5, 0.8323], ["Sn", "2m", 0.3592, 0, 0.5963], ["Sn", "2m", 0.362, 0, 0.9312], ["Sn", "2m", 0.3661, 0, 0.2672], ["Sn", "2n", 0.1349, 0.5, 0.4316], ["Sn", "2n", 0.1369, 0.5, 0.0992], ["Sb", "2n", 0.1332, 0.5, 0.7655]], "relaxed_in": "r²SCAN", "starting_structure": "a calculated one from the Alexandria database"}, "values": {"mean_charges_e": {"Au": -0.97, "Sn": 0.54, "Sb": 0.23}, "charges_of_unlike_sites_e": {"Au1": -1.02, "Au2": -1.03, "Au3": -0.92, "Au4": -0.96, "Sn1": 0.51, "Sn2": 0.51, "Sn3": 0.51, "Sn4": 0.54, "Sn5": 0.61}, "mean_basin_volumes_Å3": {"Au": 26.1, "Sn": 24.9, "Sb": 27.4}}, "ground_state": {"method": "r²SCAN", "program": "our DFT code", "energy_above_hull_meV_per_atom": 1, "magnetic_order": "none"}, "run_times": {"this_property": ["Our DFT code, r²SCAN single point with Bader charges (18 atoms, 192 k-points): 35 s on 16 vCPUs (AMD EPYC)."]}}